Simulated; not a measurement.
{"formula": "BeAlSiO4(OH)", "space_group": "P2_1/c", "property": "relaxed structure and ground state", "method": {"name": "vdW-DF-cx", "program": "VASP 6.6.1", "in_general": "The crystal is relaxed with density functional theory in VASP, a plane-wave PAW code, using vdW-DF-cx, a nonlocal van der Waals functional, with spin. DFT starts from a learned potential's guess (PET-MAD or PET-OMat) where that lies near the starting structure, and from the starting structure too where the guess goes far. A few collinear magnetic orders are tried wherever a moment survives, and the relaxation keeps the starting symmetry unless such an order lowers it. All this is at 0 K, for perfectly ordered crystals, without zero-point energy, spin–orbit coupling or a Hubbard U. VASP gives the energies, forces and stresses, and our own optimiser moves the atoms and the cell, with the stress corrected for the finite cutoff."}, "structure": {"cell": {"a": 4.65, "b": 14.366, "c": 4.804, "beta": 100.2}, "sites": [["Be", "4e", 0.0437, 0.199, 0.3272], ["Al", "4e", 0.4579, 0.5553, 0.248], ["H", "4e", 0.5161, 0.2052, 0.4819], ["Si", "4e", 0.0362, 0.5998, 0.6769], ["O", "4e", 0.0299, 0.7003, 0.8442], ["O", "4e", 0.1507, 0.6225, 0.3775], ["O", "4e", 0.2619, 0.531, 0.8817], ["O", "4e", 0.2918, 0.0538, 0.8983], ["O", "4e", 0.3812, 0.1691, 0.3431]], "relaxed_in": "vdW-DF-cx", "starting_structure": "a measured one from the Crystallography Open Database", "before_relaxation": {"space_group": "P2_1/c", "cell": {"a": 4.634, "b": 14.322, "c": 4.78, "beta": 100.31}, "sites": [["Be", "4e", 0.0429, 0.1994, 0.3259], ["Al", "4e", 0.4571, 0.5553, 0.2488], ["H", "4e", 0.489, 0.198, 0.437], ["Si", "4e", 0.0364, 0.6003, 0.6775], ["O", "4e", 0.0248, 0.6998, 0.8431], ["O", "4e", 0.1521, 0.623, 0.38], ["O", "4e", 0.263, 0.5324, 0.8818], ["O", "4e", 0.2887, 0.0531, 0.8994], ["O", "4e", 0.3794, 0.168, 0.3404]]}}, "values": {"volume_Å3_per_atom": 8.77, "density_g_per_cm3": 3.05, "formation_energy_eV_per_atom": -2.661, "band_gap_eV": 5.55, "least_direct_gap_eV": 5.68, "magnetic_order": "none"}, "measured": ["Measured at an unlisted temperature: a = 4.634 Å, b = 14.322 Å, c = 4.780 Å and β = 100.31° (Hazen et al., American Mineralogist 71, 977, 1986; COD 9001014). The relaxed volume is 1.2% larger. In the measured cell, the relaxed fractional coordinates put every atom but H within 0.03 Å of its measured place, and every H within 0.26 Å. A measured place of H is often rough, above all where it was found with X-rays, which hardly see H and put it too near the atom that it is bonded to."], "notes_on_the_results": {"notes": ["Relaxed BeAlSiO₄(OH): space group P2_1/c, 36 atoms in the primitive cell, 8.77 Å³ per atom, 3.05 g/cm³", "Neighbours: Be has 4 O (1 at 1.62, 1 at 1.64 and 2 at 1.67 Å) [BeO₄ tetrahedron, angles 104 to 113°]. Al has 6 O at 1.87 to 1.98 Å [AlO₆ octahedron, angles 80 to 99°]. H has 1 O at 0.98 Å, and faces 1 O at 2.13 Å (O–H···O 136°). Si has 4 O (2 at 1.64 and 2 at 1.65 Å) [SiO₄ tetrahedron]. O1 has 1 Si at 1.65 Å and 2 Be at 1.67 Å. O2 has 1 Be at 1.64 Å, 1 Si at 1.65 Å and 1 Al at 1.92 Å. O3 and O4 have 1 Si at 1.64 Å and 2 Al at 1.87 to 1.98 Å. O5 has 1 H at 0.98 Å, 1 Be at 1.62 Å and 1 Al at 1.88 Å. The shortest Be–Si distance is 2.78 Å, Be–Be 2.81 Å, Al–Al 2.87 Å, Be–Al 3.09 Å, Al–Si 3.14 Å and Si–Si 3.32 Å.", "DFT ends in this structure both from the starting structure and from a learned potential's guess.", "Formation energy: −2.661 eV per atom, from hcp Be (space group P6_3/mmc), fcc Al (space group Fm-3m), H₂ molecules, Si (space group Fd-3m) and O₂ molecules.", "Magnetism: no moments survive from a start with parallel spins.", "Band gap (vdW-DF-cx): 5.55 eV, indirect, from the zone-boundary point k = (0, 0, 0.5) to Γ. The least direct gap is 5.68 eV, at Γ. Here k is in the reciprocal axes of the conventional cell."]}, "run_times": {"this_calculation": ["The learned potential PET-MAD, first guess at the structure, which DFT may not use (36 atoms): 20 s on 4 vCPUs (AMD EPYC).", "VASP, vdW-DF-cx single point, 3 runs (36 atoms): from 1.8 min (16 k-points, spin-polarised, light settings) to 2.7 min (72 k-points) on 32 vCPUs (Intel Xeon), summing to 6.4 min.", "The learned potential PET-OMat, finite-difference Hessian to precondition DFT's relaxation, 2 runs (36 atoms): 15 s each on 4 vCPUs (AMD EPYC).", "VASP, vdW-DF-cx relaxation, 2 runs (36 atoms): 2.2 min (16 k-points, 6 steps) and 7.4 min (12 k-points, 12 steps) on 32 vCPUs.", "VASP, vdW-DF-cx single point with band energies (36 atoms, 30 k-points, bands at 102 k-points): 4.4 min on 32 vCPUs (Intel Xeon).", "Together these used 11 vCPU-hours."]}}